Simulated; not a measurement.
{"formula": "PmSc(BO3)2", "space_group": "R-3", "property": "relaxed structure and formation energy", "method": {"name": "r²SCAN", "program": "our DFT code", "known_error": "On compounds of trivalent lanthanides with 4f in the core in our tests, it missed measured volumes by 1.5% and five formation enthalpies by 0.1 eV per atom on average. Its competing phases and elements may have used any of our builds. Put on one zero, their energies agreed within 0.13 meV per atom in nine of ten, but about one magnetic run in fifty ended in another state."}, "notes": ["A learned potential took the relaxation's first steps, and DFT finished it. No distortion of lower symmetry was looked for, except any that an order of spins or orbitals brings, so the crystal may be unstable against one.", "The hull is built from a list of measured and predicted phases of these elements, in the same method. Most of those were relaxed by a learned potential and then loosely by DFT, which in a few left the potential's cell as it was.", "The density takes Pm's mass number as 145.", "Our list of phases has no other structure of this formula, so none was compared.", "Pm is calculated as trivalent, with its 4f electrons held in the core, so their moment and levels are left out. Its PAW file is pslibrary's, regenerated with an added f projector that was set by agreement with VASP.", "Holding 4f in the core leaves false steps in formation energy from one lanthanide to the next. In our tests against measurement, and relative to La₂O₃, the sesquioxides in plain r²SCAN are bound too weakly by 0.4 eV for each Pr, 0.25 for Nd and 0.1 for Sm, and too strongly by up to 0.1 for Tb to Er and 0.2 for Tm. Gd's and Lu's, with 4f in the valence, are 0.15 and 0.2 too weak on that scale. The steps are smaller in alloys. The energy above the hull mostly cancels these steps. A frozen 4f shell overstates the lanthanides' contraction. In our r²SCAN tests against measured cells, insulators' volumes were typically 2% too large with Pr or Nd and 1 to 2% too small with Dy to Tm, against 0.5% too large with Y, La or Lu.", "Promethium has no stable isotope, so this crystal is radioactive.", "The gap in r²SCAN is usually too narrow, but the 4f levels that are left out, above all Pr's and Tb's, can really lie inside a wide gap, and make the real one narrower still."], "values": {"formation_energy_eV_per_atom": -3.278, "energy_above_hull_meV_per_atom": 16, "band_gap_eV": 5.12, "gap_is_direct": true, "least_direct_gap_eV": 5.12, "density_g_per_cm3": 4.48, "volume_Å3_per_atom": 11.41, "magnetic_order_without_4f_moments": "none", "dimensions_of_bonding": 3, "is_polar": false, "nearest_neighbours_Å": {"B–O": 1.38, "Sc–O": 2.11, "Pm–O": 2.39}, "neighbours": {"Pm": "6 O at 2.39 Å [PmO₆ octahedron]", "Sc": "6 O at 2.11 Å [ScO₆ octahedron]", "B": "3 O at 1.38 Å", "O": "1 B at 1.38 Å, 1 Sc at 2.11 Å (B–O–Sc 124°) and 1 Pm at 2.39 Å"}, "shortest_distances_of_other_pairs_Å": {"Pm–Sc": 3.93}, "lowest_mixture_of_other_formulas": [{"formula": "PmSc3(BO3)4", "space_group": "R32", "share_of_atoms": 0.667, "formation_energy_eV_per_atom": -3.284, "structure_is_by_analogy": true}, {"formula": "PmBO3", "space_group": "C2/c", "share_of_atoms": 0.333, "formation_energy_eV_per_atom": -3.314, "structure_is_by_analogy": true}], "energy_above_that_mixture_meV_per_atom": 16}, "structure": {"cell": {"a": 4.929, "c": 16.264}, "sites": [["Pm", "3a", 0, 0, 0], ["Sc", "3b", 0, 0, 0.5], ["B", "6c", 0, 0, 0.2428], ["O", "18f", 0.0321, 0.2939, 0.2446]], "relaxed_in": "r²SCAN", "before_relaxation": {"source": "a calculated one from the Alexandria database", "space_group": "R-3", "cell": {"a": 4.96, "c": 16.421}, "sites": [["Pm", "3a", 0, 0, 0], ["Sc", "3b", 0, 0, 0.5], ["B", "6c", 0, 0, 0.2429], ["O", "18f", 0.03, 0.2934, 0.2448]]}}, "notes_on_the_results": {"notes": ["Through its 6 O, Pm shares corners with 6 Sc and 6 B. Through its 6 O, Sc shares corners with 6 Pm and 6 B. Through its 3 O, B shares corners with 3 Pm and 3 Sc.", "The formation energy is relative to double hcp Pm, hcp Sc (ferromagnetic in r²SCAN, unlike the real metal; the moments lower that metal by about 40 meV per Sc atom), α-rhombohedral B and O₂ molecules.", "The relaxed crystal is itself among the listed phases, one built by analogy with a form of TmScB₂O₆.", "No moments survive from a start with parallel spins.", "The band gap is direct, at the zone-boundary point k = (0, 0.5, 1). Here k is in the reciprocal axes of the conventional cell."]}, "run_times": {"relaxation_and_ground_state": ["The learned potential PET-OMat, first guess at the structure, which DFT may not use (10 atoms): 8 s on 4 vCPUs (AMD EPYC).", "Our DFT code, r²SCAN single point, 2 runs (10 atoms): 7 s (432 k-points) and 8 s (98 k-points, spin-polarised) on 4 vCPUs.", "Our DFT code, r²SCAN relaxation (10 atoms, 98 k-points, 6 steps): 6 s on 4 vCPUs (AMD EPYC).", "Our DFT code, r²SCAN single point with band energies, 3 runs (10 atoms, 98 k-points): from 8 s (bands at 19 k-points) to 14 s (bands at 138 k-points) on 4 vCPUs (Intel Xeon), summing to 35 s.", "Together these used 4.3 vCPU-minutes."]}}